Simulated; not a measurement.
{"material": "Hf0.5Zr0.5O2 with Ge on 6.25% of the cation sites and uncompensated vacancies on 1.56% of the O sites, stress-free", "wanted": "its permittivity, stiffness and piezoelectric constants", "series": ["Hf0.5Zr0.5O2 with 2 Ge on cation sites and n uncompensated anion vacancies, in a cell of 32 formula units, stress-free: the number n changes", "Hf0.5Zr0.5O2 with 2 X on cation sites and 1 uncompensated anion vacancy, in a cell of 32 formula units, stress-free: the element X changes", "Hf0.5Zr0.5O2 with n Ge on cation sites and 1 uncompensated anion vacancy, in a cell of 32 formula units, stress-free: the number n changes", "Fluorite oxides with 2 Ge on cation sites and 1 uncompensated anion vacancy, in a cell of 32 formula units, stress-free: the host changes"], "method": "Plane-wave PAW DFT in our DFT code, at 0 K, in a neutral periodic cell of 32 formula units, Hf15Zr15Ge2O63, with a smooth cutoff centred at 570 eV (510 in HSE06). Structures were searched with the learned potential PET-MAD, and relaxed on the forces of r²SCAN+rVV10. The cations are in one fixed quasi-random arrangement. Vacancies and guest anions are on the lowest sites that a search of each stress-free phase found. The search for the tetragonal phase leans against forms in which Hf and Zr lose their eighth bond, so such a form can lie lower. The cell's edges are relaxed and its angles held, but for the monoclinic one. Values in r²SCAN, PBEsol, LDA and HSE06 are each relaxed again in that functional, on its own lattice. Gaps are between the last filled and the first empty level on four k-points that include Γ, after a search for lower electronic states. Optical permittivities and Born charges are by perturbation theory, on k-points that our DFT code refines. The ions' harmonic response, the stiffness and the Berry phases are by finite differences on the k-point (¼, ¼, ¼), and in HSE06 on those four points.", "definitions": "Permittivities are relative and at fixed strain, stiffnesses are at fixed field, and piezoelectric constants are the proper ones. All are those of one domain, with no part from moving walls, hopping defects or a change of phase. Axes 1, 2 and 3 are x, y and z, which lie along or near each cell's a, b and c. In the polar phase a is the long axis, and c points along the polarisation as counted from the fluorite structure. The tetragonal phase has a cell like the fluorite's, and its fourfold axis is that of its largest shift, which is usually a. d33f is along c, with the plane across it clamped. A mean is a third of the trace. The effective polar frequency is that at which one vibration with all the Born charges' strength would give the ions' part of the permittivity. The shifts are means along axis 3, for a field or a strain along it, and linearity is tested only there. Coordinations are Hoppe's effective ones.", "known_errors": ["Mean errors of r²SCAN+rVV10 against measurements at room temperature, with marks that were set beforehand: monoclinic and polar fluorites' static permittivity, 17% on 4 values (mark 25%); bulk yttria-stabilised zirconia's static permittivity, 21% on 4 values (mark 20%) and 44% on 1 change with doping, which misses; doped tetragonal and cubic films' static permittivity, 41% on 6 values (mark 25%), which misses; yttria-stabilised zirconia's optical permittivity, 9% on 1 value (mark 10%).", "For HfO2 and its alloys alone, the sizes were off by these amounts: static permittivity −31 to +145% (8 values).", "For ZrO2 and its alloys alone, the sizes were off by these amounts: static permittivity −11 to +27% (6 values); optical permittivity +9% (1 value).", "Laboratories differ by up to about half on these permittivities. Stiffnesses, piezoelectric constants, strained films and uncompensated vacancies weren't checked against measurements.", "Against denser k-meshes, in one or two doped cells, the semilocal permittivities, stiffnesses and e33 moved by 0.2% at most, and the shears' e by under 2%, but the one k-point splits tetragonal HfO2's two equal principal values by up to 6%.", "In 16 polar cells VASP, along our DFT code's patterns of shifts, differed on average by 2.9% in the ions' part of ε33, 3.7% in e33 and 0.6% in C33.", "In 3 doped hafnias, the standard deviation between two or three quasi-random arrangements was 0 to 2% in the monoclinic phase's mean static permittivity, 1 to 5% in the polar one's, 18 to 39% in the tetragonal one's and 7 to 43% in e33.", "In 5 doped zirconias, the standard deviation between two or three quasi-random arrangements was 0 to 1% in the monoclinic phase's mean static permittivity, 1 to 10% in the polar one's, 2 to 7% in the tetragonal one's and 3 to 32% in e33."], "doubts": ["Some of these results are doubtful; see the notes after them."], "phases": {"polar orthorhombic (Pca2₁)": {"mean_static_permittivity": {"r²SCAN+rVV10": 24.0, "r²SCAN": 24.4, "PBEsol": 26.0, "LDA": 25.0, "HSE06": 23.4}, "static_permittivity_11_22_33": {"r²SCAN+rVV10": [21.7, 24.9, 25.3], "r²SCAN": [21.3, 25.8, 25.9], "PBEsol": [24.1, 27.2, 26.6], "LDA": [23.8, 26.0, 25.3], "HSE06": [20.4, 24.7, 25.1]}, "mean_optical_permittivity": {"r²SCAN+rVV10": 4.91, "r²SCAN": 4.88, "PBEsol": 5.36, "LDA": 5.37, "HSE06": 4.56}, "e33_C_per_m2": {"r²SCAN+rVV10": -1.65, "r²SCAN": -1.49, "PBEsol": -1.59, "LDA": -1.74, "HSE06": -1.43}, "e31_C_per_m2": {"r²SCAN+rVV10": -1.72, "r²SCAN": -1.92, "PBEsol": -1.61, "LDA": -1.27, "HSE06": -1.96}, "e32_C_per_m2": {"r²SCAN+rVV10": -1.65, "r²SCAN": -1.59, "PBEsol": -1.57, "LDA": -1.53, "HSE06": -1.51}, "e15_C_per_m2": {"r²SCAN+rVV10": -0.49, "r²SCAN": -0.49, "PBEsol": -0.53, "LDA": -0.5, "HSE06": -0.49}, "e24_C_per_m2": {"r²SCAN+rVV10": 0.81, "r²SCAN": 0.77, "PBEsol": 0.89, "LDA": 0.99, "HSE06": 0.66}, "d33_pm_per_V": {"r²SCAN+rVV10": -2.9, "r²SCAN": -2.3, "PBEsol": -2.8, "LDA": -3.5, "HSE06": -2.1}, "d31_pm_per_V": {"r²SCAN+rVV10": -3.2, "r²SCAN": -4.5, "PBEsol": -3.0, "LDA": -1.4, "HSE06": -5.0}, "d32_pm_per_V": {"r²SCAN+rVV10": -2.4, "r²SCAN": -2.1, "PBEsol": -2.3, "LDA": -2.4, "HSE06": -1.7}, "d15_pm_per_V": {"r²SCAN+rVV10": -6.4, "r²SCAN": -6.9, "PBEsol": -7.5, "LDA": -6.3, "HSE06": -7.2}, "d24_pm_per_V": {"r²SCAN+rVV10": 10.1, "r²SCAN": 9.7, "PBEsol": 12.1, "LDA": 12.9, "HSE06": 8.1}, "d33f_pm_per_V": {"r²SCAN+rVV10": -4.54, "r²SCAN": -4.09, "PBEsol": -4.52, "LDA": -4.75, "HSE06": -3.83}, "C11_C22_C33_GPa": {"r²SCAN+rVV10": [346, 369, 362], "r²SCAN": [325, 370, 363], "PBEsol": [335, 355, 350], "LDA": [372, 371, 365], "HSE06": [318, 380, 372]}, "C23_C13_C12_GPa": {"r²SCAN+rVV10": [121, 100, 130], "r²SCAN": [121, 93, 122], "PBEsol": [119, 102, 128], "LDA": [127, 118, 145], "HSE06": [123, 88, 121]}, "C44_C55_C66_GPa": {"r²SCAN+rVV10": [82, 78, 114], "r²SCAN": [81, 71, 108], "PBEsol": [75, 74, 108], "LDA": [78, 83, 117], "HSE06": [83, 69, 107]}, "Hill_bulk_and_shear_moduli_GPa": {"r²SCAN+rVV10": [197, 101], "r²SCAN": [191, 98], "PBEsol": [193, 95], "LDA": [210, 101], "HSE06": [191, 98]}, "gap_eV": {"r²SCAN+rVV10": 3.0, "r²SCAN": 3.05, "PBEsol": 2.51, "LDA": 2.46, "HSE06": 3.84}, "lattice_constants_A": {"r²SCAN+rVV10": [5.267, 5.024, 5.067], "r²SCAN": [5.285, 5.036, 5.083], "PBEsol": [5.257, 5.02, 5.061], "LDA": [5.209, 4.982, 5.018], "HSE06": [5.277, 5.031, 5.078]}, "what_explains_them_in_r²SCAN+rVV10": {"volume_per_cation_site_A3": 33.52, "density_g_per_cm3": 8.049, "by_element": {"Ge": {"coordination": 4.1, "bond_A": 1.953, "bader_charge_e": 1.92, "mean_born_charge_e": 3.63, "shift_against_O_pm_per_MV_per_cm": 0.76, "shift_against_O_pm_per_percent_of_strain": -2.75}, "Hf": {"coordination": 6.6, "bond_A": 2.125, "bader_charge_e": 2.73, "mean_born_charge_e": 5.24, "shift_against_O_pm_per_MV_per_cm": 0.83, "shift_against_O_pm_per_percent_of_strain": -1.08}, "Zr": {"coordination": 6.5, "bond_A": 2.137, "bader_charge_e": 2.69, "mean_born_charge_e": 5.33, "shift_against_O_pm_per_MV_per_cm": 0.87, "shift_against_O_pm_per_percent_of_strain": -1.12}, "O": {"coordination": 3.3, "bond_A": 2.118, "bader_charge_e": -1.35, "mean_born_charge_e": -2.63}}, "largest_shear_stress_that_the_held_shape_leaves_GPa": 1.1, "anions'_mean_polar_shift_A": 0.247, "vacancies'_and_guest_anions'_sites": [{"what": "anion vacancy", "bonded_sites": ["Ge", "Hf", "Zr"], "nearest_dopant_A": 2.0}], "effective_polar_frequency_per_cm": 298, "ions'_part_of_the_permittivity_33": {"linear": 20.4, "between fields of ±1 MV/cm": 20.5}, "with_the_ions_clamped": {"e33_C_per_m2": 0.61, "C33_GPa": 431}, "ions'_part_of_e33_C_per_m2": {"linear": -2.27, "between strains of ±0.5%": -2.27}}}, "tetragonal (P4₂/nmc)": {"mean_static_permittivity": {"r²SCAN+rVV10": 42.5, "r²SCAN": 52.5, "PBEsol": 48.3, "LDA": 41.9, "HSE06": 27.3}, "static_permittivity's_principal_values": {"r²SCAN+rVV10": [20.5, 39.8, 67.1], "r²SCAN": [20.6, 37.7, 99.3], "PBEsol": [21.4, 47.4, 76.1], "LDA": [21.5, 49.1, 55.0], "HSE06": [19.6, 31.0, 31.2]}, "mean_optical_permittivity": {"r²SCAN+rVV10": 4.93, "r²SCAN": 4.9, "PBEsol": 5.39, "LDA": 5.42, "HSE06": 4.57}, "Hill_bulk_and_shear_moduli_GPa": {"r²SCAN+rVV10": [140, 35]}, "gap_eV": {"r²SCAN+rVV10": 3.18, "r²SCAN": 3.18, "PBEsol": 2.86, "LDA": 2.79, "HSE06": 3.89}, "lattice_constants_A": {"r²SCAN+rVV10": [5.194, 5.063, 5.066], "r²SCAN": [5.218, 5.075, 5.08], "PBEsol": [5.178, 5.057, 5.058], "LDA": [5.111, 5.015, 5.017], "HSE06": [5.199, 5.072, 5.085]}, "share_of_Hf_and_Zr_with_eight_bonds_of_those_that_vacancies_allow": {"r²SCAN+rVV10": 0.69, "r²SCAN": 0.61, "PBEsol": 0.8, "LDA": 0.95, "HSE06": 0.38}, "what_explains_them_in_r²SCAN+rVV10": {"volume_per_cation_site_A3": 33.3, "density_g_per_cm3": 8.102, "by_element": {"Ge": {"coordination": 3.5, "bond_A": 1.863, "bader_charge_e": 1.92, "mean_born_charge_e": 3.4, "shift_against_O_pm_per_MV_per_cm": 1.92}, "Hf": {"coordination": 6.4, "bond_A": 2.124, "bader_charge_e": 2.73, "mean_born_charge_e": 5.29, "shift_against_O_pm_per_MV_per_cm": 2.04}, "Zr": {"coordination": 6.5, "bond_A": 2.141, "bader_charge_e": 2.69, "mean_born_charge_e": 5.37, "shift_against_O_pm_per_MV_per_cm": 2.05}, "O": {"coordination": 3.1, "bond_A": 2.111, "bader_charge_e": -1.35, "mean_born_charge_e": -2.65}}, "largest_shear_stress_that_the_held_shape_leaves_GPa": 0.6, "anions'_mean_tetragonal_shift_along_a_b_c_A": [0.29, 0.01, 0.06], "vacancies'_and_guest_anions'_sites": [{"what": "anion vacancy", "bonded_sites": ["Ge", "Hf", "Zr", "Zr"], "nearest_dopant_A": 2.1}], "effective_polar_frequency_per_cm": 213, "ions'_part_of_the_permittivity_33": {"linear": 47.9, "between fields of ±1 MV/cm": 48.9}}}, "monoclinic (P2₁/c)": {"mean_static_permittivity": {"r²SCAN+rVV10": 18.4, "r²SCAN": 18.7, "PBEsol": 19.4, "LDA": 18.5, "HSE06": 18.0}, "static_permittivity's_principal_values": {"r²SCAN+rVV10": [15.6, 18.9, 20.7], "r²SCAN": [16.1, 19.1, 20.9], "PBEsol": [16.5, 19.8, 21.8], "LDA": [15.7, 19.0, 20.9], "HSE06": [15.8, 18.4, 19.9]}, "mean_optical_permittivity": {"r²SCAN+rVV10": 4.76, "r²SCAN": 4.72, "PBEsol": 5.18, "LDA": 5.2, "HSE06": 4.41}, "Hill_bulk_and_shear_moduli_GPa": {"r²SCAN+rVV10": [179, 90]}, "gap_eV": {"r²SCAN+rVV10": 2.89, "r²SCAN": 2.93, "PBEsol": 2.45, "LDA": 2.39, "HSE06": 3.73}, "lattice_constants_A": {"r²SCAN+rVV10": [5.296, 5.101, 5.186], "r²SCAN": [5.327, 5.123, 5.186], "PBEsol": [5.294, 5.102, 5.179], "LDA": [5.239, 5.056, 5.145], "HSE06": [5.324, 5.126, 5.174]}, "what_explains_them_in_r²SCAN+rVV10": {"angles_deg": [90.0, 90.0, 98.9], "volume_per_cation_site_A3": 34.6, "density_g_per_cm3": 7.797, "by_element": {"Ge": {"coordination": 4.3, "bond_A": 1.948, "bader_charge_e": 1.95, "mean_born_charge_e": 3.62, "shift_against_O_pm_per_MV_per_cm": 0.59}, "Hf": {"coordination": 6.6, "bond_A": 2.124, "bader_charge_e": 2.72, "mean_born_charge_e": 5.16, "shift_against_O_pm_per_MV_per_cm": 0.51}, "Zr": {"coordination": 6.5, "bond_A": 2.129, "bader_charge_e": 2.68, "mean_born_charge_e": 5.26, "shift_against_O_pm_per_MV_per_cm": 0.54}, "O": {"coordination": 3.3, "bond_A": 2.117, "bader_charge_e": -1.35, "mean_born_charge_e": -2.6}}, "largest_shear_stress_that_the_held_shape_leaves_GPa": 0.6, "vacancies'_and_guest_anions'_sites": [{"what": "anion vacancy", "bonded_sites": ["Ge", "Hf", "Zr"], "nearest_dopant_A": 2.1}], "effective_polar_frequency_per_cm": 347, "ions'_part_of_the_permittivity_33": {"linear": 14.0, "between fields of ±1 MV/cm": 14.0}}}}, "changes": {"from": "Hf0.5Zr0.5O2 with Ge on 6.25% of the cation sites, stress-free", "the polar phase's mean static permittivity": {"r²SCAN+rVV10": -0.4, "r²SCAN": -1.3, "PBEsol": 0.5, "LDA": 1.3, "HSE06": -1.6, "methods_agree_on_the_sign": "no"}, "the polar phase's e33, in C/m²": {"r²SCAN+rVV10": 0.12, "r²SCAN": 0.26, "PBEsol": 0.06, "LDA": 0.01, "HSE06": 0.39, "methods_agree_on_the_sign": "too close to tell"}, "the polar phase's d33 with its plane clamped, in pm/V": {"r²SCAN+rVV10": 0.0, "r²SCAN": 0.46, "PBEsol": -0.11, "LDA": -0.27, "HSE06": 0.85, "methods_agree_on_the_sign": "no"}, "the tetragonal phase's mean static permittivity": {"methods_agree_on_the_sign": "no", "note": "In at least one method the other case's tetragonal cell is far from its pure phase and is stable only as it's held."}, "the monoclinic phase's mean static permittivity": {"r²SCAN+rVV10": -0.2, "r²SCAN": -0.4, "PBEsol": 0.0, "LDA": 0.0, "HSE06": -0.5, "methods_agree_on_the_sign": "too close to tell"}}, "r²SCAN+rVV10_structure_of_the_polar_phase": {"cell_A": [[10.534, 0.0, 0.0], [0.0, 10.047, 0.0], [0.0, 0.0, 10.134]], "fractional_positions": {"Ge": "0.9764 0.0071 0.9897; 0.7594 0.5096 0.7166", "Hf": "0.9841 0.9898 0.5024; 0.0227 0.7583 0.2470; 0.9871 0.4916 0.5014; 0.0125 0.2606 0.7550; 0.7332 0.7629 0.4924; 0.7349 0.2602 0.5075; 0.4989 0.7573 0.7392; 0.5183 0.7539 0.2482; 0.4872 0.4857 0.0046; 0.4834 0.4891 0.5032; 0.5140 0.2577 0.7528; 0.2713 0.9898 0.2507; 0.2369 0.7555 0.0049; 0.2301 0.7586 0.5026; 0.2361 0.2517 0.0005", "Zr": "0.0121 0.7568 0.7574; 0.9836 0.4861 0.9989; 0.0170 0.2543 0.2530; 0.7624 0.9851 0.7479; 0.7712 0.9982 0.2460; 0.7443 0.7586 0.0101; 0.7710 0.4888 0.2579; 0.7351 0.2611 0.9986; 0.4909 0.9891 0.9961; 0.4840 0.9927 0.4993; 0.5196 0.2583 0.2541; 0.2593 0.9935 0.7544; 0.2647 0.4916 0.7539; 0.2658 0.4892 0.2508; 0.2329 0.2568 0.5029", "O": "0.8511 0.8395 0.8625; 0.8818 0.8506 0.6169; 0.8655 0.8539 0.3643; 0.9091 0.8699 0.1088; 0.9428 0.5876 0.8248; 0.8152 0.5891 0.5534; 0.9390 0.5883 0.3213; 0.8229 0.5921 0.0774; 0.8795 0.3337 0.8863; 0.8774 0.3667 0.6358; 0.8702 0.3512 0.3838; 0.8845 0.3544 0.1330; 0.9359 0.0775 0.8239; 0.8183 0.0914 0.5767; 0.9361 0.0884 0.3252; 0.8252 0.0873 0.0621; 0.6106 0.8586 0.8721; 0.6292 0.8916 0.6237; 0.6148 0.8929 0.3727; 0.6469 0.8888 0.1250; 0.5713 0.6572 0.5735; 0.6852 0.6605 0.3173; 0.5748 0.6538 0.0672; 0.6036 0.3728 0.8879; 0.6310 0.3932 0.6292; 0.6192 0.3939 0.3816; 0.6364 0.3940 0.1309; 0.6760 0.1432 0.8281; 0.5679 0.1593 0.5726; 0.6892 0.1598 0.3276; 0.5755 0.1477 0.0842; 0.3581 0.8559 0.8731; 0.3779 0.8566 0.6230; 0.3658 0.8518 0.3739; 0.3989 0.8550 0.1213; 0.4445 0.5871 0.8232; 0.3224 0.5945 0.5765; 0.4368 0.5876 0.3219; 0.3219 0.5880 0.0735; 0.3621 0.3542 0.8772; 0.3827 0.3553 0.6282; 0.3668 0.3563 0.3787; 0.3870 0.3498 0.1265; 0.4322 0.0876 0.8213; 0.3153 0.0894 0.5737; 0.4359 0.0904 0.3241; 0.3223 0.0860 0.0705; 0.0983 0.8975 0.9001; 0.1304 0.8945 0.6334; 0.1150 0.8921 0.3828; 0.1579 0.8719 0.1437; 0.1882 0.6661 0.8217; 0.0685 0.6577 0.5747; 0.1846 0.6545 0.3292; 0.0751 0.6481 0.0770; 0.1196 0.3933 0.8762; 0.1316 0.3934 0.6279; 0.1164 0.3917 0.3766; 0.1372 0.3789 0.1256; 0.1807 0.1610 0.8217; 0.0628 0.1593 0.5732; 0.1856 0.1558 0.3221; 0.0685 0.1371 0.0685"}}, "notes_on_the_results": {"doubts": ["In r²SCAN+rVV10, r²SCAN and HSE06 the tetragonal cell has distorted with the cell's own period, and only 38 to 69% of the Hf and Zr that could have eight bonds keep them. That can halve its permittivity. The other methods are in a less distorted form.", "The methods disagree widely on the tetragonal phase's mean static permittivity: from 27.3 to 52.5."]}, "run_times": ["one phase's search with PET-MAD, and its r²SCAN+rVV10 relaxations in our DFT code, 3 runs (96 atoms): 207 to 269 s each on 4 vCPUs (AMD EPYC).", "one phase's search with PET-MAD, and its r²SCAN+rVV10 relaxations in our DFT code, 3 runs (96 atoms): 261 to 328 s each on 8 vCPUs (AMD EPYC).", "r²SCAN+rVV10 single points in our DFT code with a vacancy on each distinct site, and relaxations with steps from PET-MAD, 3 runs (95 atoms): 2,435 to 2,674 s each on 8 vCPUs (AMD EPYC).", "r²SCAN+rVV10 relaxations and responses to fields and strains, for 3 phases, in our DFT code (95 atoms): 5,360 s on 16 vCPUs (AMD EPYC).", "the phases relaxed again in r²SCAN, in our DFT code, with steps from PET-MAD (95 atoms): 290 s on 8 vCPUs (AMD EPYC).", "r²SCAN relaxations and responses to fields and strains, for 3 phases, in our DFT code (95 atoms): 2,485 s on 16 vCPUs (AMD EPYC).", "the phases relaxed again in PBEsol, in our DFT code, with steps from PET-MAD (95 atoms): 317 s on 8 vCPUs (AMD EPYC).", "PBEsol relaxations and responses to fields and strains, for 3 phases, in our DFT code (95 atoms): 1,371 s on 16 vCPUs (AMD EPYC).", "the phases relaxed again in LDA, in our DFT code, with steps from PET-MAD (95 atoms): 223 s on 8 vCPUs (AMD EPYC).", "LDA relaxations and responses to fields and strains, for 3 phases, in our DFT code (95 atoms): 1,484 s on 16 vCPUs (AMD EPYC).", "HSE06 relaxations and responses to fields and strains, for 3 phases, in our DFT code (95 atoms): 477 s on one H200."]}